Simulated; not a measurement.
{"formula": "TaON", "space_group": "C2/m", "property": "point defect", "of": {"defect": "O on N's site", "site": ["N", "4i", 0.0543, 0, 0.863]}, "method": {"name": "r²SCAN supercell at one k-point, searched from several starting structures in PBEsol, relaxed in VASP, given its energies by single points in our DFT code, corrected for its size, and set against HSE06's band edges", "program": "VASP 6.6.1 for the supercells' structures, with our DFT code for their energies, our DFT code for the band edges and the permittivity, and pydefect 0.10.1 for the correction", "known_error": "This sort of defect wasn't checked systematically, but donors' levels deeper than 0.1 eV were 0.4 eV from measured ones on average, and anion vacancies' 0.6 eV; formation energies were 0.5 eV off for Schottky and Frenkel pairs, nearly all in halides, and a like calculation of neutral oxygen vacancies was 0.8 eV off. All those tests but the oxygen vacancies' had VASP's energies for the supercells, and not our DFT code's. The cells weren't relaxed again in our DFT code, which would usually change the energies only slightly."}, "notes": ["Charges from +1 to −1 were calculated, in a supercell of 72 atoms whose images lie 9.7 Å apart. There, at one mean-value k-point, away from Γ, VASP relaxed nine defect structures with PBEsol, and then, with r²SCAN, the best at each charge that the defect held. A relaxation stops, often at its first step in the second functional, once it is predicted to gain under 4 meV more in the first or 8 meV in the second, and that gain is counted. One that runs out of steps may have up to 50 meV left. The size correction (after Kumagai and Oba) uses a static permittivity of 31 to 41 by axis. Of two sites it is on the one that is lowest at a charge of +1, by 0.01 eV in PBEsol. Its other charges were started only there, and on another site its levels may differ.", "Only the nearest neighbours are listed, so longer bonds may be left out. In such a compound of Ta, HSE06's gap may be too wide as well as too narrow, and the levels' depths err with it. The edges' error also passes into the formation energies of charged states, and of those with a shallow or localised carrier.", "The remaining notes are on the crystal's structure and ground state.", "A real form can lie above another if it is made at high pressure or temperature. DFT can also misrank two forms, as r²SCAN puts rutile above anatase, and hcp Co above bcc.", "The gap in r²SCAN is typically 20 to 30% too narrow, by our tests."], "caution": "Some of these results are doubtful; see the notes after them.", "values": {"host_band_gap_eV": 3.38, "stable_charges": [1, 0], "further_charges_may_be_stable": true, "transition_levels": [{"charges": "+1/0", "above_valence_band_eV": 3.36, "below_conduction_band_eV": 0.01, "kind": "shallow donor"}], "formation_energy_with_fermi_level_at_valence_band_top_eV": {"+1": -2.71, "0": 0.65}, "formation_energy_with_fermi_level_in_mid_gap_eV": -1.02, "growth_for_these_energies": {"favours_the_defect": "most", "chemical_potentials_from_elements_at_0_K_eV": {"O": -3.69, "N": -1.11}, "in_equilibrium_with": ["solid Ta₃O₆N from the Materials Project", "solid TaN from the Materials Project"]}, "opposite_growth": {"chemical_potentials_from_elements_at_0_K_eV": {"O": -3.69, "N": -1.03}, "in_equilibrium_with": ["N₂ gas at 1000 K and 1 bar", "solid TaN from the Materials Project"], "adds_to_formation_energy_eV": 0.08}}, "structure": {"cell": {"a": 13.063, "b": 3.857, "c": 6.722, "beta": 107.68}, "sites": [["Ta", "4i", 0.1023, 0, 0.2078], ["Ta", "4i", 0.1885, 0, 0.8049], ["O", "4i", 0.1403, 0, 0.5065], ["O", "4i", 0.3649, 0, 0.7892], ["N", "4i", 0.0543, 0, 0.863], ["N", "4i", 0.2586, 0, 0.1476]], "relaxed_in": "r²SCAN", "starting_structure": "a measured one from the Crystallography Open Database"}, "ground_state": {"method": "r²SCAN", "program": "our DFT code", "energy_above_hull_meV_per_atom": 42, "magnetic_order": "none"}, "notes_on_the_results": {"notes": ["Aligned by the mean electrostatic potential, HSE06's valence-band top lies 0.51 eV below r²SCAN's, and its conduction-band bottom 0.24 eV above r²SCAN's, whose gap is 2.63 eV with the supercell's settings. These values leave out spin–orbit coupling, which hardly changes the ground state's gap. Unless it is said below, a deep level stays put while those edges move, so its depth changes by that edge's shift.", "The formation energies and levels are from single points in our DFT code with r²SCAN, at the same k-point, on the structures that VASP relaxed: the perfect cell's and the defect's at a charge of +1. The elements' energies are our DFT code's too, as the chemical potentials are. The structures, the spins, the orbitals that decide which states count and the band masses are VASP's. So are r²SCAN's own gap and band edges above.", "The level (+1/0) is shallow: no deeper state of its electron was found by a search that began in PBEsol, and a hydrogen-like model with a calculated band mass of 1.2 free-electron masses binds it by roughly 0.014 eV.", "At a charge of +1, it has 3 Ta at 1.96 to 2.30 Å, where N had 3 Ta at 1.91 to 2.21 Å.", "At a charge of −1 the extra electrons spread widely from each of the search's usual starting structures that settled in PBEsol, whose conduction band lies too low. So four distorted starting structures were relaxed again at a k-point where that band lies 0.36 eV higher. None gave a settled structure with those electrons localised in the gap. A DX centre isn't ruled out.", "N₂ and O₂ are taken as no richer than at 1000 K and 1 bar, and all else is at 0 K. With the Fermi level less than 2.71 eV above the valence-band top its energy is below zero, so it would form until it had pushed the Fermi level back.", "The remaining notes are on the crystal's structure and ground state.", "The crystal lies 42 meV per atom above another structure of this formula, a measured one (COD 1525454) in space group P2_1/c."]}, "run_times": {"this_property": ["Our DFT code, r²SCAN single point, 3 runs: from 8 s (12 atoms, 72 k-points) to 41 s (72 atoms, 1 k-point, charged cell) on 4 vCPUs, summing to 76 s.", "Our DFT code, HSE06 single point with band energies (12 atoms, 72 k-points, bands at 7 k-points): 78 s on 16 vCPUs (AMD EPYC).", "Our DFT code, r²SCAN single point with band energies (12 atoms, 135 k-points, bands at 4 k-points): 10 s on 4 vCPUs (AMD EPYC).", "Our DFT code, r²SCAN DFPT Γ-point phonons, permittivity and Born charges with their ground state (12 atoms, 96 k-points, further k-points of its own for the field's response): 35 s on 16 vCPUs (AMD EPYC).", "pydefect, finite-size charge corrections, 11 runs: 2 to 4 s each on 4 vCPUs, summing to 33 s.", "Its runs, timed or not, include those on the perfect crystal, and any on an element, but not those behind its hull of competing phases."]}}